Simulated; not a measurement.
{"formula": "Mo2BC", "space_group": "Cmcm", "property": "Bader charges", "method": {"name": "r²SCAN, with Bader's analysis of the density", "program": "our DFT code", "known_error": "In our tests on over 100 crystals, our DFT code's and VASP's mean charges of an element differed by 0.01 e in the median, and by about 0.3 e at most, in perchlorates, where our DFT code's match a calculation with all the electrons."}, "notes": ["Sites are numbered by element in the order of the structure's list, and are given only where an element's atoms differ by 0.05 e or more.", "A Bader charge is not an oxidation state: in a salt it's usually smaller, and in an alloy it also counts how the atoms share the space.", "Our own script averages the atoms' charges, and gives any maximum of the density on a bond between two like atoms of a non-metal or metalloid to those atoms.", "Electrons between the atoms, as in an electride, count as an atom's unless the density has a maximum there."], "values": {"mean_charges_e": {"Mo": 1.12, "B": -0.73, "C": -1.5}, "charges_of_unlike_sites_e": {"Mo1": 0.88, "Mo2": 1.35}, "mean_basin_volumes_Å3": {"Mo": 11.8, "B": 8.1, "C": 9.6}}, "structure": {"cell": {"a": 3.096, "b": 17.416, "c": 3.066}, "sites": [["Mo", "4c", 0, 0.0718, 0.25], ["Mo", "4c", 0, 0.3153, 0.25], ["B", "4c", 0, 0.4715, 0.25], ["C", "4c", 0, 0.1914, 0.25]], "relaxed_in": "r²SCAN", "starting_structure": "a calculated one from the Materials Project"}, "ground_state": {"method": "r²SCAN", "program": "our DFT code", "energy_above_hull_meV_per_atom": 63, "magnetic_order": "none"}, "run_times": {"this_property": ["Our DFT code, r²SCAN single point with Bader charges (8 atoms, 1,056 k-points): 24 s on 4 vCPUs (AMD EPYC)."]}}